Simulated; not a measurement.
{"what": "Modifying a surface, as before an etch: OH replaced by Br, on a rearranged form of amorphous Al₂O₃ with OH", "coverage": "1 exchange in the cell, which is 0.9 per nm²", "series": "The coverage changes, through 1, 2, 4 and 6 in the cell.", "method": "Plane-wave PAW DFT in our DFT code, with a smooth cutoff centred on 570 eV, a Γ-centred 2×2 mesh, a dipole correction, and Gaussian smearing of 0.02 eV, extrapolated to zero. Slabs and gases were relaxed in r²SCAN+rVV10. RPBE, rev-vdW-DF2 and HSE06 are single points on the r²SCAN+rVV10 structures and lattice, and of those only rev-vdW-DF2 has dispersion. The cell keeps the untreated lattice, so a modified layer can be strained. Energies have no zero-point, thermal or spin–orbit terms, and none is a barrier. Each slab's energy had a search for lower electronic states, spin-polarised ones included (a lighter one in HSE06). Each gas is the lowest of a few shapes, in each functional's own lowest spin, which needn't be the measured ground state.", "starting_surface": "Al₃₆H₁₄O₆₁, over 110.9 Å². The slab was cut from a glass that the learned potential PET-MAD-S 1.6 quenched from the melt, and that r²SCAN+rVV10 relaxed to zero stress. Its lower part is held, and carries three split water molecules. That potential placed the water, and annealed the slab, and r²SCAN+rVV10 then chose among several forms. This is one patch of 1.1 nm² of one glass, whose sites differ from each other and from other patches'. All that, and any count in its name, describes the surface as it was first made. A further search with nothing added, on learned potentials and then in DFT, found a rearranged form, which is the start here. Its energy against the first, in eV a cell, is -0.96 in r²SCAN+rVV10, -0.97 in RPBE and -1.06 in rev-vdW-DF2. Back bonds broken: 7 Al–O. New ones: 8 Al–O. It has 2 fewer OH and 1 more H₂O. Some H has gone into the slab, down to 3.5 Å under the first form's top cation. Atoms other than H, N, O, S and halogens that lie over 1.2 Å from the first places that they best match: 1 Al (up to 1.3 Å). A real surface needn't have this form.", "search": "Basin hopping with short anneals, on the learned potentials PET-MAD-XS and PET-MAD-S (1.6), which have no spin, tried 4,666 structures, with the added atoms on the surface, in its bonds and beneath it. The lowest from a search that began on the surface as it was first made was a start and a candidate too. The lowest structures with other added elements were also tried here, first on a learned potential. The structure shown was missed by this coverage's own search, and made from the lowest with another element in the added one's place. The surface's own atoms could move, but none was added or lost beyond the exchange, which fixes only the net composition. A structure didn't count if a molecule had come off (but for a hydride that hydrogen bonds hold), if two like added atoms had bonded, if one lay among the held atoms, or if it stood over 6 Å above the starting top. DFT calculated 15 of them and relaxed 10, with PET-MAD-S choosing the optimiser's steps. The lowest in this cell needn't be the real surface's form, nor one that it can reach.", "known_errors": "This surface's values haven't been checked against measurements. On elemental metals, r²SCAN+rVV10 overbound 14 measured adatoms by a mean 12% of their bonds (0.41 eV), and RPBE erred by 5%. Against nine measured enthalpies of reactions among main-group gases, the bare electronic energies were off by a mean 2% (0.16 eV) in r²SCAN+rVV10, 8% in RPBE, 5% in rev-vdW-DF2 and 2% in HSE06. Against four of tungsten's fluorides, which also lack spin–orbit coupling, r²SCAN+rVV10 overbound by a mean 7% (0.9 eV). Removal energies haven't been checked against measurements, and aren't etch rates. They can jump by several eV between coverages, with how well the hole heals. Of about 1,600 whose remaining atoms another calculation also reached, a fifth were over 10% lower with the rest in its lowest known form. RPBE's removal energies can be far below the others'. In one test each on Si, TiN and HfO₂, relaxing the slabs in RPBE at its own volume raised them by 1, 5 and 19% (up to 0.65 eV), which closed under a fifth of that difference. A second search, twice as hard and from another seed, ended over 0.05 eV a cell above or below the first in 3 of 78 plain overlayers, and in 33 of 76 rebuilt layers. Those 33 differed by a median 3% of the mean reaction energy (0.04 eV), and four by over 10%. On the same structures and one k-point, VASP differed from our DFT code by a mean 0.7% in both 173 reaction energies (0.01 eV) and 100 removal energies (0.03 eV). Lower structures can still have been missed. A rebuilt layer's shift of levels depends on the structure that its search ended in, which all the methods share. In 76 such layers a second search moved it by a mean 22% (0.24 eV) in r²SCAN+rVV10, and by up to 2 eV, with a change of sign. It moved 78 plain overlayers' shifts by a mean 4%, and seven of those by 0.05 to 0.5 eV.", "lowest_structure_in_r²SCAN+rVV10": "Back bonds broken in the cell, besides those of the atoms that were exchanged: 1. Added atoms that lie beneath a neighbour: 0. The starting surface had 1 H₂O more.", "reaction_energies_eV (negative is downhill)": [{"reaction": "OH(surface) + HBr(g) → Br(surface) + H₂O(g)", "methods_on_its_sign": "they agree"}, {"reaction": "OH(surface) + 1/2 Br₂(g) → Br(surface) + 1/2 O₂(g) + 1/2 H₂(g)", "methods_on_its_sign": "they agree"}], "the_modified_layer": {"about": "All in r²SCAN+rVV10, as means over each group. For the surface's own atoms, two numbers are the values before and after the modification. Bonds are judged by distance. A back bond joins two of the starting surface's atoms, other than H and terminal groups, and counts as broken once it's 25% longer or another atom has gone into it. ICOHP (more negative for a stronger covalent bond, and not a bond energy) and the bond order ICOBI come from our DFT code's own, still provisional projection, and compare only between bonds of the same elements. Bader's charges are left out where their basins are in doubt. Löwdin's depend on the projection, and show only trends.", "added_atoms": [{"atoms": "1 Br, bonded to 1 Al", "height_over_those_Å": 1.82, "Bader_charge_e": -0.82, "Löwdin_charge_e": -0.28, "Br–Al": {"length_Å": 2.271, "ICOHP_eV": -6.98, "ICOBI": 0.91}}], "lowest_and_highest_added_atom_over_the_starting_top_Å": [0.29, 0.29], "mean_distance_to_the_nearest_like_added_atom_Å": {"Br": 10.36}, "the_surface's_atoms": [{"atoms": "1 Al, bonded to 1 Br of the added atoms", "rise_Å": 0.82, "Bader_charge_e": [2.57, 2.54], "change_of_Löwdin_charge_e": -0.15, "back_bonds_an_atom": {"before": 3.0, "kept": 2.0, "broken": 1.0}, "kept_back_bonds": {"to": "O", "length_Å": [1.834, 1.802], "ICOHP_eV": [-5.53, -5.47], "ICOBI": [0.527, 0.527]}}], "broken_back_bonds_in_the_cell": 1}, "levels_eV": {"about": "The edges are the highest filled and lowest empty levels on the mesh, from the vacuum over the top face. The whole slab's are often states of its untreated back, so the upper half's take only levels with a third or more of their weight above about the starting slab's middle, and can jump by 1 eV or more as a level crosses that share. They are a thin slab's, which may be surface states, and aren't the bulk's ionisation energy or electron affinity.", "edges": {"r²SCAN+rVV10": {"before": {"whole_slab": [-5.89, -1.68], "upper_half": [-5.89, -1.68]}, "after": {"whole_slab": [-6.55, -2.27], "upper_half": [-6.55, -2.27]}}, "HSE06": {"before": {"whole_slab": [-6.72, -1.47], "upper_half": [-6.72, -1.47]}, "after": {"whole_slab": [-7.39, -2.04], "upper_half": [-7.39, -2.04]}}}, "rise_of_the_vacuum_level_over_the_held_atoms'_potential": {"RPBE": 0.7, "rev-vdW-DF2": 0.67, "HSE06": 0.72}}, "other_structures": {"others_that_r²SCAN+rVV10_relaxed_to_within_0.01_to_0.2_eV_a_cell": 1, "some_with_other_sites_or_bonds (which needn't be the next lowest)": [{"r²SCAN+rVV10_energy_above_this_one_eV_a_cell": 0.06, "added_atoms": "1 Br bonded to 1 Al. Broken bonds of the surface's own: 0."}, {"r²SCAN+rVV10_energy_above_this_one_eV_a_cell": 0.26, "added_atoms": "1 Br bonded to 1 Al. Broken bonds of the surface's own: 9. New ones: 9."}]}, "structure": {"about": "Relaxed in r²SCAN+rVV10, in Cartesian Å, and without its 74 deepest atoms.", "cell": [[10.363, 0.0, 0.0], [-0.074, 10.699, 0.0], [0.0, 0.0, 31.0]], "added": ["Br 5.74 10.52 13.98"], "others": ["H 10.29 2.23 13.90", "O 9.71 1.86 13.24", "H 9.19 10.57 13.00", "H 9.20 4.96 12.73", "O 8.48 4.44 12.34", "O 8.69 10.11 12.31", "H 8.64 7.72 12.29", "Al 7.15 0.09 12.16", "Al 8.82 2.70 12.04", "O 8.85 6.89 11.84", "O 7.29 1.84 11.78", "Al 7.60 5.64 11.15", "O 3.48 9.71 11.09", "O 6.22 4.46 11.06", "H 9.58 10.49 11.04", "O 0.89 8.21 11.03", "H 0.58 9.14 10.97", "O 3.40 6.70 10.85", "O 6.33 6.92 10.83", "O 6.30 9.94 10.76", "O 0.64 5.56 10.70", "O 3.61 4.23 10.68", "O 4.68 1.75 10.67", "Al 2.69 8.28 10.65", "Al 6.18 2.74 10.64", "O 9.65 2.78 10.50", "Al 4.69 10.69 10.42", "Al 4.96 5.66 10.41", "Al 9.90 7.08 10.30", "Al 2.33 5.33 10.28", "O 10.06 10.67 10.18", "Al 6.81 8.36 9.95", "Al 3.23 2.66 9.79", "O 8.57 8.47 9.71", "Al 10.20 4.31 9.69"]}, "run_times": ["r²SCAN+rVV10 relaxation of the starting surface in our DFT code, with other functionals' single points, 2 runs (111 atoms): 386 to 789 s each on 16 vCPUs (AMD EPYC, Intel Xeon).", "r²SCAN+rVV10 relaxations of a gas in our DFT code, with other functionals' single points, 5 runs (2 to 3 atoms): 29 to 800 s each on 8 vCPUs (AMD EPYC).", "r²SCAN+rVV10 relaxations with the treatment undone, in our DFT code (111 atoms): 640 s on 16 vCPUs (Intel Xeon).", "HSE06 single points in our DFT code, from r²SCAN+rVV10's states (111 atoms): 566 s on 32 vCPUs (Intel Xeon).", "basin hopping on the learned potentials PET-MAD-XS and PET-MAD-S (1.6), 2 runs (110 atoms): 1,331 to 1,618 s each on 16 vCPUs (AMD EPYC).", "r²SCAN+rVV10 relaxations of a coverage's candidates in our DFT code, with other functionals' single points, 2 runs (110 atoms): 333 to 845 s each on 16 vCPUs (AMD EPYC).", "relaxations with a learned potential, and not DFT (110 atoms): 2 s on one shared H100.", "a look for atoms to remove, on the learned potential PET-MAD-S (1.6): 2 s on 16 vCPUs (Intel Xeon).", "HSE06 single points in our DFT code, from r²SCAN+rVV10's states (110 atoms): 30 s on one H100."]}